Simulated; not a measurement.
{"formula": "Rb2OsCl5F", "space_group": "I4mm", "property": "orbital make-up of the electronic states", "method": {"name": "r²SCAN+rVV10, with Löwdin's projections of the states", "program": "our DFT code", "known_error": "In our tests on 61 crystals, our DFT code and VASP agreed within 0.05 eV on a centre and 1 point on a share nine times in ten, but another choice of orbitals often changes a share by 10 to 60% of itself, and typically moves a centre by 0.1 eV, or by 0.3 for an early metal's d and 0.7 for a metal's p."}, "notes": ["Our DFT code projects the states on free atoms' orbitals, made orthogonal by Löwdin's method, and our own script averages over energy, so counts and shares are approximate.", "A shell's centre is the mean energy of the middle 80% of its filled states, over all its element's atoms, and its marks are the means around their 10% and 90% points. Its count includes its share of the bonds, so a formally empty shell has one too.", "What a shell has below the lowest energy that is counted, as in the 2s bands of N, O and F, is left out, so its count can be short.", "Energies are from the valence-band top, and states are counted down to −12 eV, or −17 for Rb 4p. A shell may have gaps between its marks, so its centre is a mean and needn't be a level. Weight in a distant band can pull a mark far out, and the centre too.", "The shares of the highest filled and the lowest empty state are means over any states that are degenerate with them. Those within 0.3 eV can differ, since a flatter band nearby can outweigh that state.", "The rest of the states lies in shells that aren't named, such as most elements' outer s, or in no orbital, as between the atoms. Most metals' empty p shells aren't projected on, so their neighbours' counts and shares take in part of that weight.", "These states are calculated without spin–orbit coupling, which would split Os 5d and Rb 4p.", "The remaining notes are on the crystal's structure and ground state.", "Without a U, the gap in r²SCAN+rVV10 of a compound with moments on an open d shell can be several times too narrow.", "With spin–orbit coupling a gap in r²SCAN+rVV10 is usually too narrow, so it needn't be nearer the real one than the gap without.", "The magnetic orders were compared without spin–orbit coupling, which is strong on Os, and can change which is lowest.", "r²SCAN+rVV10 can choose the wrong magnetic order, or give one to a crystal that really has none."], "caution": "The crystal's structure or ground state is in some doubt; see the notes after the results.", "values": {"filled_shells": {"Rb 4p": {"electrons_per_atom": 6.0, "centre_eV": -10.23, "lower_mark_eV": -10.3, "upper_mark_eV": -10.2}, "Os 5d": {"electrons_per_atom": 5.9, "centre_eV": -3.64, "lower_mark_eV": -6.3, "upper_mark_eV": -0.4}, "Cl 3p": {"electrons_per_atom": 5.5, "centre_eV": -3.4, "lower_mark_eV": -5.4, "upper_mark_eV": -2.0}, "F 2p": {"electrons_per_atom": 5.5, "centre_eV": -5.25, "lower_mark_eV": -6.9, "upper_mark_eV": -3.1}}, "shares_within_0.3_eV_of_the_valence_band_top_percent": {"Os 5d": 65, "Cl 3p": 33, "the rest": 2}, "shares_within_0.3_eV_of_the_conduction_band_bottom_percent": {"Os 5d": 72, "Cl 3p": 18, "F 2p": 7, "the rest": 3}, "shares_of_the_highest_filled_state_percent": {"Os 5d": 63, "Cl 3p": 36, "the rest": 1}, "shares_of_the_lowest_empty_state_percent": {"Os 5d": 73, "Cl 3p": 17, "F 2p": 7, "the rest": 4}}, "structure": {"cell": {"a": 7.049, "c": 9.303}, "sites": [["Rb", "4b", 0, 0.5, 0], ["Os", "2a", 0, 0, 0.246], ["Cl", "2a", 0, 0, 0.0001], ["Cl", "8c", 0.2363, 0.2363, 0.2504], ["F", "2a", 0, 0, 0.4521]], "relaxed_in": "r²SCAN+rVV10", "starting_structure": "a calculated one from the Alexandria database"}, "ground_state": {"method": "r²SCAN+rVV10", "program": "our DFT code", "energy_above_hull_meV_per_atom": 7, "magnetic_order": "antiferromagnetic"}, "notes_on_the_results": {"notes": ["The highest energy at which Rb 4p holds most of the states is −10.12 eV, and the next band begins 3.00 eV above that.", "The remaining notes are on the crystal's structure and ground state.", "By the formula's charges, its Os has four 5d electrons, and in an octahedron spin–orbit coupling usually leaves such an ion with no moment (J = 0). So the real crystal may well have no moments on Os, and no order of them. In our tests K₂OsBr₆ and Ba₂YIrO₆ kept their moments even with the coupling, though both are really non-magnetic (Warzanowski et al., doi:10.1103/PhysRevB.108.125120, 2023; and Hammerath et al., arXiv:1707.06027, 2017)."]}, "run_times": {"this_property": ["Our DFT code, r²SCAN+rVV10 single point with density of states (18 atoms, 4×4×4 k-mesh, 384-point k-mesh for the density of states, spin-polarised): 60 s on 16 vCPUs (Intel Xeon)."]}}